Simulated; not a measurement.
{"formula": "BaZr(PO4)2", "space_group": "C2/m", "property": "large polarons", "method": {"name": "r²SCAN, by Fröhlich's model and Feynman's solution of it, from the band masses, the Born charges and the vibrations at Γ", "program": "dft", "known_error": "In our tests on six simple semiconductors and halides, the electrons' coupling lay within 20% of the value that follows from measurements in five (listed by Devreese, arXiv:cond-mat/0004497) and was half of it in CuCl (whose measured phonon we took from memory), and holes, edges of d or f bands and compounds of Pb, Bi or Po weren't tested."}, "notes": ["Masses are in electron masses, at the polar phonons' energy from each band edge, and α is the Fröhlich coupling. The model leaves out short-range forces, which can trap a carrier whatever its α.", "Here k is in the reciprocal vectors of the cell that is given.", "The remaining notes are on the crystal's structure and ground state.", "The gap in r²SCAN is typically 20 to 30% too narrow, by our tests."], "caution": "Some of these results are doubtful; see the notes after them.", "structure": {"cell": {"a": 8.564, "b": 5.334, "c": 7.911, "beta": 93.41}, "sites": [["Ba", "2a", 0, 0, 0], ["Zr", "2c", 0, 0, 0.5], ["P", "4i", 0.3638, 0, 0.7209], ["O", "4i", 0.2287, 0, 0.5846], ["O", "4i", 0.3125, 0, 0.9003], ["O", "8j", 0.0351, 0.2645, 0.3093]], "relaxed_in": "r²SCAN", "starting_structure": "a calculated one from the Materials Project"}, "values": {"electron_frohlich_coupling": null, "electron_polaron_binding_meV": null, "electron_polaron_mass_m_e": null, "hole_frohlich_coupling": null, "hole_polaron_binding_meV": null, "hole_polaron_mass_m_e": null, "mean_longitudinal_polar_phonon_meV": 47}, "ground_state": {"method": "r²SCAN", "program": "dft", "energy_above_hull_meV_per_atom": 0, "magnetic_order": "none"}, "notes_on_the_results": {"notes": ["ε∞ is 2.89 and ε₀ is 13.6, and 1/ε∞ − 1/ε₀, as a mean over directions, is 0.268. The longitudinal polar modes that screen most lie between 8 and 144 meV. One mean stands for them only roughly.", "Electrons, at Γ: the conductivity mass is 1.8, and α uses ⟨√m⟩² = 2.5. Summed over the polar modes, α is 7.78, and with a mean phonon of 48 meV the length √(ħ/2mω) is 5.7 Å. The polaron is bound by 450 meV, and its mass is 230. With the band's anisotropy, the coupling is taken to add to the polaron's mass as α = 10.30 would in a round band. By direction and band, the masses run from about 0.89 to 14 or more, so one mass stands for them only roughly. The polaron's binding and mass are unsure, since so strongly coupled a carrier may well trap itself and hop, which a large polaron's model doesn't describe. None of these numbers for the electrons counts as a value, since in r²SCAN another valley at the zone-boundary point k = (1, 0, 0), or a flat stretch of the band, lies within 0.05 eV of their edge, and the model leaves that out.", "Holes, at the zone-boundary point k = (0, 0, 0.5): the conductivity mass is 2.8, and α uses ⟨√m⟩² = 3.7. Summed over the polar modes, α is 9.49, and with a mean phonon of 48 meV the length √(ħ/2mω) is 4.6 Å. The polaron is bound by 598 meV, and its mass is 1200. With the band's anisotropy, the coupling is taken to add to the polaron's mass as α = 13.18 would in a round band. By direction and band, the masses run from about 1.4 to 30 or more, so one mass stands for them only roughly. The polaron's binding and mass are unsure, since so strongly coupled a carrier may well trap itself and hop, which a large polaron's model doesn't describe. None of these numbers for the holes counts as a value, since in r²SCAN another valley at the zone-boundary point k = (1, 0, 0), or a flat stretch of the band, lies within 0.05 eV of their edge, and the model leaves that out."]}, "run_times": {"this_property": ["r²SCAN DFPT Γ-point phonons, permittivity and Born charges with their ground state (12 atoms, 48 k-points, further k-points of its own for the field's response): 20 s on 16 vCPUs (AMD EPYC).", "r²SCAN single point with band energies, 2 runs (12 atoms, 48 k-points, bands at 105 k-points): 8 to 10 s each on 16 vCPUs (AMD EPYC).", "r²SCAN single point with band energies, 2 runs (12 atoms, 48 k-points, bands at 5 k-points): 8 to 13 s each on 4 vCPUs (AMD EPYC).", "Together these used 12 vCPU-minutes."]}}